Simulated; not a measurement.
{"material": "PbSn₀.₂₅Ti₀.₇₅O₃/K₀.₅Ag₀.₅NbO₃ on AgTaO₃(001)", "family": "junctions of perovskite oxides", "design": {"substrate": "AgTaO3", "face": "001", "first": "PbSn0.25Ti0.75O3", "second": "K0.5Ag0.5NbO3"}, "junction": "PbSn₀.₂₅Ti₀.₇₅O₃/K₀.₅Ag₀.₅NbO₃ on AgTaO₃(001)", "structure": "perovskite", "substrate": "AgTaO₃", "face": "(001)", "method": {"program": "dft", "version": "0.2.0 for most permittivities and relaxations of superlattices", "settings": "PAW at 520 eV. Each layer is relaxed in r²SCAN as a strained bulk crystal. Its band edges are those of a dielectric-dependent hybrid, which is PBE0 with its share of exact exchange set once to the inverse of the layer's electronic permittivity in r²SCAN. r²SCAN adds the shifts from a finer k-mesh and from spin–orbit coupling. The potentials at the atoms of an r²SCAN superlattice line up the two layers, whose middles are held while the interfaces relax, and the barriers are the mean of its two interfaces'."}, "check_against_measurements": {"summary": "The barrier for holes was compared with five measured junctions (Schafranek et al., 2011; Treske et al., 2015; Baniecki et al., 2017; Kim et al., 2019; Hoffmann et al., 2026), which are too few for a verdict. Two of the five are photoemission values that their authors think 0.3 and 0.4 eV too small, and two more junctions were left out since laboratories disagree. Its mean error was 0.58 eV in a value, more than the measured values' mean size of 0.34 eV, and 0.43 eV in a change between two junctions, which beats predicting no change (0.73 eV) only through one of the five. Two barriers calculated as 1.1 eV were measured as 0.16 and 0.30 eV, and one calculated as −0.54 eV as 0.15 eV. HSE06, which hadn't been chosen beforehand, did better on the same five, with 0.37 eV in a value and 0.16 eV in a change. The barrier for electrons did worse than predicting no change, with a mean error of 1.2 eV on six junctions, whose values were derived from valence offsets and gaps, or from tunnelling fits that their authors call underestimates (Kim et al., 2017 and 2019; Cho et al., 2021). Alloys and the gaps are unchecked.", "properties": {"barrier for holes": {"bar": "missed, with too few cases, an error in a change of 0.43 eV, against a bar of 0.35 and 0.73 for predicting no change, and an error in a value of 0.58 eV, against a bar of 0.17", "least_change_taken_as_resolved": "0.75 eV"}}, "failed": {"barrier for electrons": "an error in a change of 0.83 eV, against a bar of 0.13 and 0.27 for predicting no change"}}, "warnings": "An alloy is one small ordered cell, the interfaces are undoped, and the atoms don't vibrate. Whether a layer could be grown, or would relax its strain, separate or take another structure, is untested. Each bulk layer keeps a centre of inversion, so a ferroelectric is calculated unpolarised. The superlattice's free planes can polarise. In five junctions with a titanate, barring their moves in the plane changed the r²SCAN line-up by up to 0.05 eV. Relaxed in the DFT code's r²SCAN, eleven alloys' lattice constants lay from 0.1% below to 0.8% above the interpolated ones, so an alloy's strains can be out by that much. Two B cations in equal amounts are in rock-salt order, whose gap may be far from a random alloy's. The layers share an AO plane at one interface and a BO₂ plane at the other, and the barriers are the mean of the two. Those planes leave no charge even where the cations' valences differ, so any electron gas is left out.", "definitions": "The barrier for electrons is the second layer's conduction edge less the first's, and that for holes is the first's valence edge less the second's. Of the four methods, the last is the result, and the only one that the check against measurements speaks of. The substrate only sets the lattice in the plane. Strain is positive under tension, against a lattice that in an alloy is interpolated linearly between calculated ones.", "barriers_from_the_first_layer_into_the_second_eV": {"r²SCAN": {"electrons": -0.415, "holes": 0.317}, "HSE06": {"electrons": -0.622, "holes": 0.702}, "dielectric-dependent hybrid": {"electrons": -0.501, "holes": 0.629}, "that hybrid with spin–orbit coupling": {"electrons": -0.473, "holes": 0.579}}, "calculated_alignment": "staggered (type II)", "layers": [{"material": "PbSn₀.₂₅Ti₀.₇₅O₃", "is_an_ordered_model_of_an_alloy": true, "strains_along_the_cell_vectors_in_the_plane_percent": [-1.05, -1.05], "principal_strains_in_the_plane_percent": [-1.05, -1.05], "strain_along_the_growth_percent": 1.21, "mean_bonds_A": {"Sn–O": 2.047, "Ti–O": 1.97}, "mean_B_O_B_angles_degrees": {"in the plane": 167.3, "across the plane": 175.1}, "electronic_permittivity_r2scan": 6.96, "share_of_exact_exchange": 0.144, "orbitals_of_the_edges_r2scan": {"valence": {"O 2p": 0.724, "Pb 6s": 0.269}, "conduction": {"Ti 3d": 0.999}}, "gap_eV": {"r²SCAN": 1.867, "HSE06": 2.688, "dielectric-dependent hybrid": 2.593, "that hybrid with spin–orbit coupling": 2.571}, "structure_before_relaxing_A": {"symbols": ["O", "O", "O", "O", "O", "O", "O", "O", "O", "O", "O", "O", "Sn", "Ti", "Ti", "Ti", "Pb", "Pb", "Pb", "Pb"], "cell": [[5.554, 0.0, 0.0], [0.0, 5.554, 0.0], [0.0, 0.0, 7.988488]], "positions": [[1.24965, 1.52735, -0.199712], [4.02665, 1.24965, 0.199712], [1.52735, 4.30435, -0.199712], [4.30435, 4.02665, 0.199712], [0.277701, 0.0, 1.997122], [2.499299, 2.777, 1.997122], [1.24965, 1.52735, 4.193956], [4.02665, 1.24965, 3.794532], [1.52735, 4.30435, 4.193956], [4.30435, 4.02665, 3.794532], [-0.277701, 0.0, 5.991366], [3.054701, 2.777, 5.991366], [0.0, 0.0, 0.0], [2.777, 2.777, 0.0], [0.0, 0.0, 3.994244], [2.777, 2.777, 3.994244], [2.777, 0.0, 1.997122], [0.0, 2.777, 1.997122], [2.777, 0.0, 5.991366], [0.0, 2.777, 5.991366]]}, "structure_after_relaxing_A": {"symbols": ["O", "O", "O", "O", "O", "O", "O", "O", "O", "O", "O", "O", "Sn", "Ti", "Ti", "Ti", "Pb", "Pb", "Pb", "Pb"], "cell": [[5.554, 0.0, 0.0], [0.0, 5.554, 0.0], [-0.000744, -0.018632, 8.033703]], "positions": [[1.191031, 1.635844, 8.001923], [3.900472, 1.193138, 0.066688], [1.652784, 4.34223, 7.967014], [4.362225, 3.899523, 0.031779], [0.083919, -0.03947, 2.060245], [2.701773, 2.805115, 2.020765], [1.457759, 1.310972, 4.045765], [4.233013, 1.44839, 3.951466], [1.320243, 4.086978, 4.082237], [4.095497, 4.224396, 3.987937], [5.469337, 0.020838, 5.973458], [2.851483, 2.730253, 6.012938], [0.0, 0.0, 0.0], [2.777, 2.777, 0.0], [-0.000372, -0.009316, 4.016851], [2.776628, 2.767684, 4.016851], [2.764552, -0.019194, 2.062313], [0.017144, 2.775605, 2.058661], [2.788703, 0.000562, 5.97139], [-0.017889, 2.759763, 5.975042]]}}, {"material": "K₀.₅Ag₀.₅NbO₃", "is_an_ordered_model_of_an_alloy": true, "strains_along_the_cell_vectors_in_the_plane_percent": [-0.87, -0.87], "principal_strains_in_the_plane_percent": [-0.87, -0.87], "strain_along_the_growth_percent": 0.72, "mean_bonds_A": {"Nb–O": 1.984}, "mean_B_O_B_angles_degrees": {"in the plane": 168.2, "across the plane": 169.6}, "electronic_permittivity_r2scan": 6.27, "share_of_exact_exchange": 0.16, "orbitals_of_the_edges_r2scan": {"valence": {"O 2p": 0.474, "Ag 4d": 0.525}, "conduction": {"Nb 4d": 1.0}}, "gap_eV": {"r²SCAN": 1.77, "HSE06": 2.767, "dielectric-dependent hybrid": 2.722, "that hybrid with spin–orbit coupling": 2.677}, "structure_before_relaxing_A": {"symbols": ["O", "O", "O", "O", "O", "O", "O", "O", "O", "O", "O", "O", "Nb", "Nb", "Nb", "Nb", "K", "Ag", "K", "Ag"], "cell": [[5.554, 0.0, 0.0], [0.0, 5.554, 0.0], [0.0, 0.0, 7.965872]], "positions": [[1.24965, 1.52735, -0.199143], [4.02665, 1.24965, 0.199143], [1.52735, 4.30435, -0.199143], [4.30435, 4.02665, 0.199143], [0.277706, 0.0, 1.991468], [2.499294, 2.777, 1.991468], [1.24965, 1.52735, 4.182079], [4.02665, 1.24965, 3.783793], [1.52735, 4.30435, 4.182079], [4.30435, 4.02665, 3.783793], [-0.277706, 0.0, 5.974404], [3.054706, 2.777, 5.974404], [0.0, 0.0, 0.0], [2.777, 2.777, 0.0], [0.0, 0.0, 3.982936], [2.777, 2.777, 3.982936], [2.777, 0.0, 1.991468], [0.0, 2.777, 1.991468], [2.777, 0.0, 5.974404], [0.0, 2.777, 5.974404]]}, "structure_after_relaxing_A": {"symbols": ["O", "O", "O", "O", "O", "O", "O", "O", "O", "O", "O", "O", "Nb", "Nb", "Nb", "Nb", "K", "Ag", "K", "Ag"], "cell": [[5.554, 0.0, 0.0], [0.0, 5.554, 0.0], [0.0, 0.0, 7.980996]], "positions": [[1.276046, 1.500951, 7.79403], [4.052435, 1.275445, 0.000185], [1.501565, 4.278555, 7.980811], [4.277954, 4.053049, 0.186967], [0.095423, 0.154738, 1.995249], [2.621951, 2.681824, 1.995249], [1.276046, 1.500951, 4.177465], [4.052435, 1.275445, 3.990313], [1.501565, 4.278555, 3.990683], [4.277954, 4.053049, 3.803531], [5.458577, -0.154738, 5.985747], [2.932049, 2.872176, 5.985747], [-0.0, 0.0, -0.0], [2.777, 2.777, -0.0], [-0.0, 0.0, 3.990498], [2.777, 2.777, 3.990498], [2.796776, -0.019788, 1.995249], [0.013649, 2.763366, 1.995249], [2.757224, 0.019788, 5.985747], [-0.013649, 2.790634, 5.985747]]}}], "superlattice": {"thicknesses_A": {"K₀.₅Ag₀.₅NbO₃": 21.9, "PbSn₀.₂₅Ti₀.₇₅O₃": 26.1}, "atoms_held": [1, 3, 6, 8, 11, 14, 17, 20, 23, 26, 29, 31, 34, 36, 39, 42, 45, 48, 51, 53, 56, 59, 63, 66, 70, 73, 76, 79, 82, 85, 89, 92, 95, 98, 102, 105, 108, 111, 115, 118], "structure_before_relaxing_A": {"symbols": ["O", "O", "O", "O", "O", "O", "O", "O", "O", "O", "O", "O", "O", "O", "O", "O", "O", "O", "O", "O", "O", "O", "O", "O", "O", "O", "O", "O", "O", "O", "O", "O", "O", "Nb", "Nb", "Nb", "Nb", "Nb", "Nb", "Nb", "Nb", "Nb", "Nb", "Nb", "K", "K", "K", "Ag", "Ag", "Ag", "K", "K", "Ag", "Ag", "Ag", "O", "O", "O", "O", "O", "O", "O", "O", "O", "O", "O", "O", "O", "O", "O", "O", "O", "O", "O", "O", "O", "O", "O", "O", "O", "O", "O", "O", "O", "O", "O", "O", "O", "O", "O", "O", "O", "O", "O", "Sn", "Sn", "Sn", "Ti", "Ti", "Ti", "Ti", "Ti", "Ti", "Ti", "Ti", "Ti", "Ti", "Pb", "Pb", "Pb", "Pb", "Pb", "Pb", "Pb", "Pb", "Pb", "Pb", "Pb", "Pb", "Pb"], "cell": [[5.554, 0.0, 0.0], [0.0, 5.554, 0.0], [-0.002418, -0.060554, 48.057274]], "positions": [[1.273628, 1.440397, 47.870308], [1.276046, 1.500951, 7.79403], [1.276046, 1.500951, 15.775026], [4.052435, 1.275445, 7.981181], [4.052435, 1.275445, 15.962177], [1.499147, 4.218001, 48.057089], [1.501565, 4.278555, 7.980811], [1.501565, 4.278555, 15.961807], [4.277954, 4.053049, 8.167963], [4.277954, 4.053049, 16.148959], [0.095423, 0.154738, 1.995249], [0.095423, 0.154738, 9.976245], [0.095423, 0.154738, 17.957241], [2.621951, 2.681824, 1.995249], [2.621951, 2.681824, 9.976245], [2.621951, 2.681824, 17.957241], [1.276046, 1.500951, 4.177465], [1.276046, 1.500951, 12.158461], [1.276046, 1.500951, 20.139457], [4.052435, 1.275445, 3.990313], [4.052435, 1.275445, 11.971309], [4.052435, 1.275445, 19.952305], [1.501565, 4.278555, 3.990683], [1.501565, 4.278555, 11.971679], [1.501565, 4.278555, 19.952675], [4.277954, 4.053049, 3.803531], [4.277954, 4.053049, 11.784527], [4.277954, 4.053049, 19.765523], [5.458577, 5.399262, 5.985747], [5.458577, 5.399262, 13.966743], [2.932049, 2.872176, 5.985747], [2.932049, 2.872176, 13.966743], [2.932049, 2.872176, 21.947739], [-0.0, 0.0, -0.0], [-0.0, 0.0, 7.980996], [-0.0, 0.0, 15.961992], [2.777, 2.777, 7.980996], [2.777, 2.777, 15.961992], [-0.0, 0.0, 3.990498], [-0.0, 0.0, 11.971494], [-0.0, 0.0, 19.95249], [2.777, 2.777, 3.990498], [2.777, 2.777, 11.971494], [2.777, 2.777, 19.95249], [2.796776, 5.534212, 1.995249], [2.796776, 5.534212, 9.976245], [2.796776, -0.019788, 17.957241], [0.013649, 2.763366, 1.995249], [0.013649, 2.763366, 9.976245], [0.013649, 2.763366, 17.957241], [2.757224, 0.019788, 5.985747], [2.757224, 0.019788, 13.966743], [5.540351, 2.790634, 5.985747], [5.540351, 2.790634, 13.966743], [5.540351, 2.790634, 21.947739], [1.191589, 1.649818, 23.924385], [1.190845, 1.631186, 31.958088], [1.190101, 1.612554, 39.991791], [3.900286, 1.18848, 24.022853], [3.899542, 1.169848, 32.056556], [3.898798, 1.151216, 40.090259], [3.900472, 1.193138, 0.066688], [1.653342, 4.356204, 23.889476], [1.652598, 4.337572, 31.923179], [1.651854, 4.31894, 39.956882], [4.362039, 3.894865, 23.987944], [4.361295, 3.876233, 32.021647], [4.360551, 3.857601, 40.05535], [4.362225, 3.899523, 0.031779], [0.083733, 5.509872, 26.01641], [0.082989, 5.49124, 34.050113], [0.082245, 5.472608, 42.083816], [2.701587, 2.800457, 25.97693], [2.700843, 2.781825, 34.010633], [2.700099, 2.763193, 42.044336], [1.457573, 1.306314, 28.00193], [1.456829, 1.287682, 36.035633], [1.456085, 1.26905, 44.069336], [4.232827, 1.443732, 27.907631], [4.232083, 1.4251, 35.941334], [4.231339, 1.406468, 43.975037], [1.320057, 4.08232, 28.038402], [1.319313, 4.063688, 36.072105], [1.318569, 4.045056, 44.105808], [4.095311, 4.219738, 27.944102], [4.094567, 4.201106, 35.977805], [4.093823, 4.182474, 44.011508], [5.469895, 0.034812, 21.89592], [5.469151, 0.01618, 29.929623], [5.468407, -0.002452, 37.963326], [5.467663, -0.021084, 45.997029], [2.851297, 2.725595, 29.969103], [2.850553, 2.706963, 38.002806], [2.849809, 2.688331, 46.036509], [-0.000186, -0.004658, 23.956165], [-0.00093, -0.02329, 31.989868], [-0.001674, -0.041922, 40.023571], [2.776814, 2.772342, 23.956165], [2.77607, 2.75371, 31.989868], [2.775326, 2.735078, 40.023571], [2.777, 2.777, 0.0], [-0.000558, -0.013974, 27.973016], [-0.001302, -0.032606, 36.006719], [-0.002046, -0.051238, 44.040422], [2.776442, 2.763026, 27.973016], [2.775698, 2.744394, 36.006719], [2.774954, 2.725762, 44.040422], [2.764366, -0.023852, 26.018478], [2.763622, -0.042484, 34.052181], [2.762878, 5.492884, 42.085884], [0.016958, 2.770947, 26.014826], [0.016214, 2.752315, 34.048529], [0.01547, 2.733683, 42.082232], [2.789261, 0.014536, 21.893852], [2.788517, -0.004096, 29.927555], [2.787773, -0.022728, 37.961258], [2.787029, -0.04136, 45.994961], [5.535925, 2.755105, 29.931207], [5.535181, 2.736473, 37.96491], [5.534437, 2.717841, 45.998613]]}, "structure_after_relaxing_A": {"symbols": ["O", "O", "O", "O", "O", "O", "O", "O", "O", "O", "O", "O", "O", "O", "O", "O", "O", "O", "O", "O", "O", "O", "O", "O", "O", "O", "O", "O", "O", "O", "O", "O", "O", "Nb", "Nb", "Nb", "Nb", "Nb", "Nb", "Nb", "Nb", "Nb", "Nb", "Nb", "K", "K", "K", "Ag", "Ag", "Ag", "K", "K", "Ag", "Ag", "Ag", "O", "O", "O", "O", "O", "O", "O", "O", "O", "O", "O", "O", "O", "O", "O", "O", "O", "O", "O", "O", "O", "O", "O", "O", "O", "O", "O", "O", "O", "O", "O", "O", "O", "O", "O", "O", "O", "O", "O", "Sn", "Sn", "Sn", "Ti", "Ti", "Ti", "Ti", "Ti", "Ti", "Ti", "Ti", "Ti", "Ti", "Pb", "Pb", "Pb", "Pb", "Pb", "Pb", "Pb", "Pb", "Pb", "Pb", "Pb", "Pb", "Pb"], "cell": [[5.554, 0.0, 0.0], [0.0, 5.554, 0.0], [-0.002418, -0.060554, 48.057274]], "positions": [[1.392714, 1.308031, 47.930579], [1.276046, 1.500951, 7.79403], [1.228517, 1.534358, 15.740323], [4.052435, 1.275445, 7.981181], [4.008878, 1.24996, 15.967198], [1.429118, 4.086987, 47.972134], [1.501565, 4.278555, 7.980811], [1.479026, 4.290781, 15.959987], [4.277954, 4.053049, 8.167963], [4.261494, 4.06121, 16.156565], [0.069603, 0.055631, 1.994414], [0.095423, 0.154738, 9.976245], [0.114126, 0.202288, 17.955523], [2.662942, 2.725209, 1.980979], [2.621951, 2.681824, 9.976245], [2.571124, 2.676706, 17.943688], [1.265815, 1.489738, 4.129929], [1.276046, 1.500951, 12.158461], [1.219223, 1.568467, 20.170513], [4.022722, 1.21582, 3.97369], [4.052435, 1.275445, 11.971309], [3.999616, 1.234358, 19.945529], [1.527179, 4.278252, 3.993754], [1.501565, 4.278555, 11.971679], [1.597535, 4.380027, 19.972347], [4.335636, 3.992012, 3.82234], [4.277954, 4.053049, 11.784527], [4.335698, 4.006596, 19.677176], [5.459141, 5.389848, 5.982593], [5.458577, 5.399262, 13.966743], [2.924605, 2.856527, 5.986072], [2.932049, 2.872176, 13.966743], [2.965031, 2.94426, 21.920024], [-0.003548, 0.098815, 0.070821], [0.0, 0.0, 7.980996], [0.088836, 0.00944, 15.930086], [2.777, 2.777, 7.980996], [2.870008, 2.759906, 15.993245], [-0.01952, 0.099275, 4.037721], [0.0, 0.0, 11.971494], [0.003295, -0.117353, 19.893509], [2.79184, 2.879803, 3.939481], [2.777, 2.777, 11.971494], [2.753914, 2.668417, 19.997122], [2.779171, 5.580814, 1.950527], [2.796776, 5.534212, 9.976245], [2.82354, -0.052482, 17.936277], [0.042716, 2.850799, 1.936144], [0.013649, 2.763366, 9.976245], [0.036596, 2.7373, 17.934726], [2.748114, 0.040362, 5.992436], [2.757224, 0.019788, 13.966743], [5.55087, 2.811681, 5.991004], [5.540351, 2.790634, 13.966743], [5.502407, 2.760669, 22.035286], [1.198869, 1.65481, 23.788758], [1.190845, 1.631186, 31.958088], [1.219843, 1.577429, 39.991409], [3.917361, 1.236047, 24.000866], [3.899542, 1.169848, 32.056556], [3.896929, 1.134165, 40.064513], [4.113149, 1.308661, -0.038194], [1.630046, 4.371587, 23.963693], [1.652598, 4.337572, 31.923179], [1.632436, 4.285883, 39.961876], [4.251428, 4.00129, 24.160581], [4.361295, 3.876233, 32.021647], [4.368378, 3.842193, 40.048533], [4.2345, 4.049719, 0.042941], [0.104101, 5.698343, 26.01305], [0.082989, 5.49124, 34.050113], [0.049839, 5.39425, 42.093618], [2.634298, 2.773854, 25.968842], [2.700843, 2.781825, 34.010633], [2.755181, 2.655301, 42.052913], [1.390725, 1.431051, 28.059436], [1.456829, 1.287682, 36.035633], [1.407171, 1.255104, 44.099296], [4.196423, 1.471274, 27.932747], [4.232083, 1.4251, 35.941334], [4.146202, 1.247131, 44.021948], [1.377901, 4.200882, 28.006409], [1.319313, 4.063688, 36.072105], [1.374158, 4.039265, 44.098665], [4.134985, 4.23714, 27.898569], [4.094567, 4.201106, 35.977805], [4.199165, 4.020681, 44.025773], [5.381533, -0.181563, 21.887843], [5.463734, 0.0694, 29.92787], [5.468407, -0.002452, 37.963326], [5.493099, -0.164226, 46.036792], [2.839621, 2.825234, 29.968011], [2.850553, 2.706963, 38.002806], [2.858139, 2.638694, 46.037564], [-0.005731, -0.005837, 23.93567], [-0.00093, -0.02329, 31.989868], [-0.005968, -0.03635, 40.029492], [2.782257, 2.740476, 24.015671], [2.77607, 2.75371, 31.989868], [2.758643, 2.752587, 40.017673], [2.767449, 2.884602, 0.035329], [0.010359, -0.10378, 27.958258], [-0.001302, -0.032606, 36.006719], [-0.010353, 0.046798, 44.068146], [2.789126, 2.649661, 27.999116], [2.775698, 2.744394, 36.006719], [2.755957, 2.843765, 44.061853], [2.796483, -0.193366, 25.990138], [2.763622, -0.042484, 34.052181], [2.762742, 5.704079, 42.082633], [0.059533, 2.646677, 26.003268], [0.016214, 2.752315, 34.048529], [-0.060397, 2.876812, 42.097027], [2.774642, -0.105517, 22.072057], [2.799299, -0.159017, 29.930348], [2.787773, -0.022728, 37.961258], [2.758481, 0.183404, 46.01366], [5.569629, 2.641572, 29.92888], [5.535181, 2.736473, 37.96491], [5.495862, 2.9262, 46.035942]]}}, "run_times": ["r²SCAN relaxation of a strained layer in the DFT code, 4 runs (20 atoms): 64 to 156 s each on 16 vCPUs (AMD EPYC, Intel Xeon).", "r²SCAN bands and permittivity of a strained layer in the DFT code, 2 runs (20 atoms): 110 to 198 s each on 16 vCPUs (AMD EPYC).", "r²SCAN, HSE06, dielectric-dependent hybrid and spin–orbit levels of a strained layer in the DFT code, 2 runs (20 atoms): 258 to 281 s each on 16 vCPUs (AMD EPYC, Intel Xeon).", "r²SCAN relaxation of the superlattice (120 atoms): 307 s on 16 vCPUs (AMD EPYC)."]}